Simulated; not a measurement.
{"material": "amorphous As₄₄Ge₁₆P₇Se₃₃", "nominal_atomic_percent": {"As": 44.0, "Ge": 16.0, "P": 7.0, "Se": 33.0}, "how_its_cells_were_made": "A learned potential (a NEP) cooled 6 melts of about 100 atoms (starting temperature 1200 K) at 0.7 K/ps, under 0.3 GPa, and another, PET-MAD, annealed them. VASP, in r²SCAN+rVV10 without spin, then relaxed each glass's atoms and volume at 0 K. The melts were cooled under a load, which was chosen to bring six trial glasses near their measured densities. So fast a quench leaves more disorder than a real glass has, and the composition may really crystallise or unmix.", "cell": "Number 3 of 6. One cell's values scatter about the glass's.", "atoms_in_the_cell": {"As": 43, "Ge": 16, "P": 7, "Se": 32}, "structure": {"method": "A learned potential's quench, last relaxed in r²SCAN+rVV10 by our DFT code.", "cubic_cell_side_angstrom": 13.88, "positions_angstrom": {"As": [[2.79, 2.88, 3.32], [13.55, 0.27, 7.1], [5.75, 11.74, 8.53], [1.92, 6.59, 8.22], [0.32, 2.94, 0.77], [12.72, 1.01, 0.26], [11.53, 11.35, 0.11], [2.81, 0.62, 2.3], [11.68, 11.12, 2.6], [7.29, 3.9, 11.21], [3.6, 6.23, 4.77], [11.13, 2.65, 2.95], [3.7, 8.08, 3.1], [12.71, 4.51, 2.86], [10.45, 0.13, 9.0], [2.15, 9.28, 5.3], [1.81, 3.68, 10.61], [12.58, 12.82, 8.86], [1.46, 13.58, 4.2], [7.03, 8.1, 1.54], [0.32, 10.14, 10.16], [3.72, 11.76, 9.94], [6.15, 10.53, 4.63], [3.53, 7.8, 6.73], [3.29, 12.72, 5.7], [2.31, 10.16, 8.66], [7.32, 0.58, 9.8], [13.54, 12.37, 11.07], [4.09, 11.57, 3.57], [5.21, 0.48, 11.18], [5.11, 13.74, 2.87], [7.88, 7.46, 4.93], [3.46, 6.71, 1.01], [9.2, 6.36, 10.42], [0.1, 7.96, 5.2], [1.44, 11.22, 6.6], [1.17, 5.81, 4.5], [7.09, 5.62, 13.04], [12.32, 10.35, 8.49], [0.82, 2.07, 4.66], [9.39, 3.54, 1.37], [2.25, 2.44, 6.68], [12.13, 0.49, 2.5]], "Ge": [[9.52, 4.47, 5.78], [5.78, 2.44, 12.48], [7.15, 1.1, 0.13], [2.09, 2.67, 12.86], [0.55, 9.33, 0.71], [10.6, 2.17, 13.52], [1.38, 0.12, 10.62], [1.28, 4.73, 6.73], [8.79, 9.76, 1.98], [12.98, 4.53, 13.17], [10.09, 13.38, 6.64], [6.05, 6.97, 11.16], [9.22, 11.86, 9.2], [6.47, 5.11, 7.2], [3.92, 8.65, 13.46], [12.17, 6.24, 7.75]], "P": [[2.75, 13.56, 8.82], [5.85, 0.18, 7.92], [7.25, 12.16, 10.37], [0.06, 7.8, 7.53], [6.02, 8.38, 3.61], [4.29, 1.21, 9.14], [10.59, 2.46, 5.21]], "Se": [[9.24, 10.82, 13.77], [8.62, 4.04, 7.9], [11.26, 3.6, 11.75], [7.7, 5.1, 4.31], [0.09, 2.03, 10.12], [5.59, 4.99, 9.8], [8.82, 1.04, 5.33], [7.72, 8.34, 10.23], [4.21, 2.62, 5.31], [13.02, 4.05, 7.63], [4.15, 3.54, 13.79], [10.75, 8.86, 2.88], [11.42, 7.05, 9.9], [0.62, 5.55, 11.56], [10.84, 6.48, 5.77], [5.9, 9.78, 0.26], [2.53, 0.32, 12.67], [2.37, 10.45, 13.55], [8.87, 11.33, 6.89], [0.16, 10.76, 2.59], [9.12, 0.43, 12.78], [12.19, 12.88, 5.63], [7.73, 1.99, 2.21], [3.98, 8.12, 11.14], [10.67, 10.32, 10.27], [11.8, 5.75, 1.08], [12.47, 9.2, 13.3], [9.25, 6.6, 12.85], [1.1, 7.03, 1.17], [7.17, 7.57, 7.15], [5.7, 13.14, 0.59], [7.91, 11.53, 3.34]]}}, "density": {"method": "The volume that VASP's r²SCAN+rVV10 gave after the learned potential's quench.", "known_error": "It was about 4% under the measured density in 32 chalcogenide glasses and films.", "g_per_cm3": 4.43}, "thermal_conductivity": {"method": "Calculated by the harmonic theory of Allen and Feldman, in r²SCAN+rVV10 without spin, by our plane-wave PAW DFT code. That relaxed the cell's atoms again at its volume, to 0.003 eV/Å, and found its force constants by perturbation theory, at 300 eV and Γ. They were interpolated to 4×4×4 wavevectors, with the long-ranged forces of the Born charges. A mode's diffusivity sums its couplings to the others by the heat flux, and we gave that sum's delta function a Gaussian's standard deviation of 0.49 meV, which is four spacings of the lower half of the modes. The modes have Bose–Einstein statistics, and the structure is frozen at every temperature. Anharmonicity, the long free paths of sound waves, any electrons' heat and a film's interfaces are left out.", "known_error": "It usually reads low, and it failed its check on changes. For about 35 chalcogenide glasses and films at room temperature, it gave a median of about 0.75 of the measured value, and 0.6 to 1.15 for eight in ten. Most bulk selenides read about 0.7, as did Ge₂Sb₂Te₅, the best-measured film, while one laboratory's films and two Te-rich glasses mostly read high. It followed the changes among bulk Ge–Ga–Se glasses, but among like tellurides it did worse than assuming none. Other temperatures are unchecked, and many such glasses soften or crystallise below 600 K.", "at_300_k_w_per_m_k": 0.155, "along_x_y_and_z_at_300_k_w_per_m_k": [0.203, 0.133, 0.128], "by_temperature_w_per_m_k": {"100 K": 0.139, "150 K": 0.148, "200 K": 0.152, "250 K": 0.154, "300 K": 0.155, "400 K": 0.156, "500 K": 0.157, "600 K": 0.157}}, "dielectric_response": {"method": "Perturbation theory in r²SCAN+rVV10 by our DFT code, on one shifted k-point, with the ions' part from the harmonic modes at Γ. One soft mode can dominate that part in a cell.", "known_error": "These weren't checked against measurements, and defect levels in a quenched cell's gap can inflate them. In 99 chalcogenide cells the electronic constant was a median 6% above that of a method in VASP, and the static one 9%. In this cell, the program warned that the k-points may be too few for this response.", "electronic_dielectric_constant": 9.92, "static_dielectric_constant": 13.5, "mean_born_charges_e": {"As": 0.31, "Ge": 2.05, "P": -0.31, "Se": -1.38}}, "run_times": ["r²SCAN+rVV10 relaxation, perturbation theory with a field and Allen–Feldman sums in our DFT code (98 atoms): 872 s on 16 vCPUs (AMD EPYC)."]}